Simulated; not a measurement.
{"formula": "Au2RhIn", "space_group": "P4/mmm", "property": "electric field gradients and quadrupole couplings", "method": {"name": "r²SCAN", "program": "dft", "known_error": "These runs use's own PAW data, which differ from the ground state's."}, "notes": ["The gradients are for atoms at rest. Vzz is the tensor's principal value of largest size. A coupling is the size of eQVzz/h, for the isotope's tabulated quadrupole moment Q (Stone, IAEA, INDC(NDS)-0833, 2021).", "Spin–orbit coupling is left out, which can move the gradients at and beside Au and In. In our tests it moved some heavy elements' by next to nothing, and Bi's in Bi₂Se₃ by over half."], "caution": "Some of these results are doubtful; see the notes after them.", "structure": {"cell": {"a": 3.987, "c": 4.281}, "sites": [["Au", "2e", 0, 0.5, 0.5], ["Rh", "1a", 0, 0, 0], ["In", "1c", 0.5, 0.5, 0]], "relaxed_in": "r²SCAN", "starting_structure": "a calculated one from the Alexandria database"}, "values": {"sites": {"Au": {"Vzz_1e21_V_per_m2": 14.9, "asymmetry": 0.91, "Vzz_axis": "at right angles to c", "isotope": "197Au", "quadrupole_coupling_size_MHz": 197, "highest_NQR_line_MHz": 111}, "Rh": {"Vzz_1e21_V_per_m2": -5.73, "asymmetry": 0.0}, "In": {"Vzz_1e21_V_per_m2": 7.91, "asymmetry": 0.0, "isotope": "115In", "quadrupole_coupling_size_MHz": 148, "highest_NQR_line_MHz": 24.6}}}, "ground_state": {"method": "r²SCAN", "program": "dft", "energy_above_hull_meV_per_atom": 17, "magnetic_order": "none"}, "notes_on_the_results": {"notes": ["By Löwdin's projections in the DFT code, Au's d orbitals hold 9.68 electrons, and dxy + dx²−y² − (dxz + dyz)/2 − dz² is +0.01, with z along the axis of Vzz. These counts move charge from anions to cations, so they compare only between sites with like neighbours, and to about 0.03 electron. A positive imbalance makes Vzz more positive, but uneven p orbitals, which aren't counted, often outweigh it.", "The gradient at Au is less sure than the known error says. Those of linear gold(I) were 11 to 38% too small, and those of square-planar gold(III) up to 1.9 mm/s off, most of all where the measured one is near zero.", "At Rh and In, a coarser mesh of k-points may change the gradient by up to a quarter, or by 0.04 × 10²¹ V/m² where it is small.", "Where the asymmetry is near 1, Vzz's sign and axis say little."]}, "run_times": {"this_property": ["r²SCAN single point with electric field gradients (4 atoms, 14,112 k-points): 50 s on 4 vCPUs (Intel Xeon).", "r²SCAN single point with electric field gradients on a coarser k-mesh as a check (4 atoms, 5,780 k-points): 36 s on 4 vCPUs (Intel Xeon).", "r²SCAN single point (4 atoms, 3,136 k-points): 18 s on 4 vCPUs (AMD EPYC).", "Together these used 6.9 vCPU-minutes."]}}